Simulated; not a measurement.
{"formula": "CdZn3O4", "space_group": "P3m1", "property": "Seebeck coefficient against doping and temperature", "of": {"carriers": "holes"}, "method": {"name": "Boltzmann equation at a constant relaxation time, on r²SCAN's bands with spin–orbit coupling", "program": "The DFT code and BoltzTraP2 26.3.1", "known_error": "In our tests on 18 doped crystals with gaps under 1 eV in r²SCAN, it missed 76 measured coefficients by 24 μV/K in the median, and nine in ten by under 100. Our checks add no k-points between the lines that a note describes, so a value can occasionally be off by several times what they show, above all where many bands cross near an edge, as in a supercell."}, "notes": ["The undoped values hang on the gap, and the coefficient above all on the assumption that electrons and holes have the same relaxation time. At 300 K they hold only for a perfect crystal, since a real one's defects can outnumber so few carriers.", "Each mass is that of one parabolic band with as many holes and the same conductivity or Seebeck coefficient. Those are of the holes alone, and count the undoped crystal's own among them.", "The values without an axis are for grains of all orientations side by side.", "While one sign of carrier conducts, the coefficient depends on how the relaxation time changes with energy, and not on its length. The second set of values has scattering in proportion to the density of states, which in doped crystals missed measurements by more, nearly always falling short, and sometimes had the wrong sign.", "Doping only moves the Fermi level in the static crystal's bands, which is crude at 10²¹ per cm³. Phonon drag and polarons are left out, and whether the crystal can be so doped or so heated isn't calculated.", "The remaining notes are on the crystal's structure and ground state.", "The gap of an oxide of Zn, Cd, In or tetravalent Sn in r²SCAN is often half the real one."], "caution": "Some of these results are doubtful; see the notes after them.", "structure": {"cell": {"a": 3.299, "c": 10.877}, "sites": [["Cd", "1a", 0, 0, 0], ["Zn", "1a", 0, 0, 0.4951], ["Zn", "1b", "1/3", "2/3", 0.2587], ["Zn", "1b", "1/3", "2/3", 0.7311], ["O", "1a", 0, 0, 0.2029], ["O", "1a", 0, 0, 0.6755], ["O", "1b", "1/3", "2/3", 0.4393], ["O", "1b", "1/3", "2/3", 0.9098]], "relaxed_in": "r²SCAN", "starting_structure": "a calculated one from the Materials Project"}, "values": {"net_doping_per_cm3": [1e+18, 1e+19, 1e+20, 1e+21], "seebeck_coefficient_microvolt_per_K": {"300 K": [665, 467, 272, 83], "600 K": [305, 528, 336, 145], "900 K": [-263, 170, 379, 196]}, "seebeck_coefficient_with_scattering_by_density_of_states_microvolt_per_K": {"300 K": [606, 410, 231, 71], "600 K": [-559, 116, 300, 114], "900 K": [-297, -392, 9, 145]}, "seebeck_coefficient_by_axis_microvolt_per_K": {"a": {"300 K": [669, 471, 275, 84], "600 K": [408, 529, 336, 142], "900 K": [-223, 257, 378, 192]}, "c": {"300 K": [612, 414, 220, null], "600 K": [-312, 500, 350, null], "900 K": [-348, -248, null, null]}}, "conductivity_over_relaxation_time_1e18_per_ohm_m_s": {"300 K": [0.0099, 0.099, 0.99, 9.8], "600 K": [0.014, 0.095, 0.94, 9.0], "900 K": [0.24, 0.15, 0.89, 8.5]}, "conductivity_over_relaxation_time_by_axis_1e18_per_ohm_m_s": {"a": {"300 K": [0.014, 0.14, 1.4, 14], "600 K": [0.018, 0.14, 1.3, 13], "900 K": [0.25, 0.19, 1.3, 12]}, "c": {"300 K": [0.0019, 0.019, 0.17, 1.0], "600 K": [0.006, 0.015, 0.14, null], "900 K": [0.23, 0.078, null, null]}}, "undoped_seebeck_coefficient_microvolt_per_K": {"300 K": -849, "600 K": -417, "900 K": -280}, "undoped_seebeck_coefficient_with_scattering_by_density_of_states_microvolt_per_K": {"300 K": -922, "600 K": -436, "900 K": -278}, "undoped_seebeck_coefficient_by_axis_microvolt_per_K": {"a": {"300 K": -796, "600 K": -382, "900 K": -253}, "c": {"300 K": -956, "600 K": -488, "900 K": -336}}, "undoped_conductivity_over_relaxation_time_1e18_per_ohm_m_s": {"300 K": 3.7e-05, "600 K": 0.027, "900 K": 0.29}, "undoped_conductivity_over_relaxation_time_by_axis_1e18_per_ohm_m_s": {"a": {"300 K": 3.8e-05, "600 K": 0.027, "900 K": 0.29}, "c": {"300 K": 3.7e-05, "600 K": 0.027, "900 K": 0.29}}, "undoped_carriers_of_each_sign_per_cm3": {"300 K": 210000000000000.0, "600 K": 1.7e+17, "900 K": 2.1e+18}, "fermi_level_below_the_valence_band_top_eV": {"300 K": [-0.13, -0.07, -0.01, 0.1], "600 K": [-0.31, -0.2, -0.07, 0.08], "900 K": [-0.44, -0.34, -0.16, 0.05]}, "conductivity_mass_in_electron_masses": {"300 K": [2.8, 2.8, 2.8, 2.9], "600 K": [3.0, 3.0, 3.0, 3.1], "900 K": [3.2, 3.2, 3.2, 3.3]}, "seebeck_mass_in_electron_masses": {"300 K": [3.8, 3.8, 3.8, 2.9], "600 K": [3.2, 3.2, 3.2, 2.9], "900 K": [3.1, 3.1, 3.1, 3.1]}, "highest_power_factor_over_relaxation_time_1e10_W_per_m_K2_s": {"300 K": 9.8, "600 K": 19, "900 K": 33}, "doping_at_that_power_factor_per_cm3": {"300 K": 4e+20, "600 K": 8e+20, "900 K": 1e+21}, "seebeck_coefficient_at_that_power_factor_microvolt_per_K": {"300 K": 163, "600 K": 166, "900 K": 196}, "gap_of_these_bands_eV": 0.58}, "ground_state": {"method": "r²SCAN", "program": "dft", "energy_above_hull_meV_per_atom": 56, "magnetic_order": "none"}, "notes_on_the_results": {"notes": ["The undoped crystal's own electrons and holes change the coefficient by 10 μV/K or more up to 10¹⁸ per cm³ at 600 K and up to 10¹⁹ at 900 K, and the second set's often at heavier doping and lower temperature too. Those values, of which some even have their sign reversed, hang on the gap, and on giving electrons and holes the same relaxation time. r²SCAN usually makes a gap too narrow. HSE06 gives these bands a gap of 1.70 eV.", "The bands have a gap of 0.58 eV, against a gap of 0.59 eV without spin–orbit coupling.", "Within 0.3 eV of their top, the valence bands have maxima at Γ (one valley), at Γ (one valley, 0.02 eV lower) and at Γ (one valley, 0.22 eV lower).", "The sums count the calculated bands' states within 1.2 eV of the band edges, with BoltzTraP2's limit on the Fermi function's argument (fd._FD_XMAX) set to 60. For the second set, our script finds the mean squared velocity at each energy in bins of 0.005 meV, on up to eight randomly shifted k-meshes.", "BoltzTraP2 interpolated the bands from 210 k-points that symmetry leaves distinct, and misses further points near the edges by about 1 meV. The crystal's lattice planes lie up to 10.9 Å apart, so each k-point near a band edge was put on a line of 16 across the zone, at right angles to those planes. As a check, the sums were repeated with lines of half as many, and with a Fourier series that is smoother from one line to the next, each time with other random shifts. That changes the given tables of Seebeck coefficients and conductivities by 5% or less, with a coefficient's size taken as at least 86 μV/K and at most 500. Any that it changes by over 5%, or doesn't give, is null, as is an axis's coefficient wherever its conductivity is. So is any mass or power factor that rests on one, or itself changes by over 10%, or whose best doping isn't settled.", "The highest power factor is sought among the dopings of 10¹⁷ to 10²¹ per cm³ that give the coefficient the carriers' own sign, and leave the Fermi level within 0.5 eV of the gap. At 900 K it is still rising at one of those limits.", "The remaining notes are on the crystal's structure and ground state.", "Another structure of this formula, one from Alexandria in space group Pmn2_1, lies 31 meV per atom below the crystal."]}, "run_times": {"this_property": ["r²SCAN+SOC single point with band energies, 3 runs (8 atoms, 225 k-points): from 8 s (bands at 9 k-points) to 11 s (bands at 58 k-points) on 16 vCPUs (AMD EPYC), summing to 29 s.", "r²SCAN+SOC single point with band energies (8 atoms, 225 k-points, bands at 139 k-points): 1.7 min on 4 vCPUs (Intel Xeon).", "BoltzTraP2, band interpolation and Boltzmann transport, 3 runs (8 atoms, 20 bands): from 34 s to 40 s (both of those: 210 irreducible k-points) on 4 vCPUs (AMD EPYC), summing to 1.9 min.", "BoltzTraP2, band interpolation and search for valleys (8 atoms, 20 bands, 77 irreducible k-points): 5 s on 4 vCPUs (Intel Xeon).", "Together these used 22 vCPU-minutes."]}}